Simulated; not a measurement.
{"formula": "RbBa2Cl5", "space_group": "Immm", "property": "spin–orbit splittings at the band edges", "method": {"name": "r²SCAN with spin–orbit coupling", "program": "dft", "known_error": "In our tests on 11 semiconductors with no atom heavier than tellurium, r²SCAN's split-off energies were typically 5% under the measured ones (in Carrier and Wei, arXiv:cond-mat/0403409), while its gaps are usually too narrow, and its spin splittings have had only one test against measurement (Sakano et al., arXiv:1205.3005)."}, "notes": ["The bands, and so the gap, were made self-consistent with spin–orbit coupling, with no atom moved.", "The crystal has an inversion, which with time reversal keeps every level twofold, so no band's spins are split.", "Coordinates of k are in the reciprocal axes of the conventional cell.", "The remaining notes are on the crystal's structure and ground state.", "The gap of a halide in r²SCAN+rVV10 is typically 25 to 35% too narrow, by our tests."], "values": {"r²SCAN_gap_without_the_coupling_eV": 5.07, "r²SCAN_gap_with_the_coupling_eV": 5.07, "valence_top_at": "Γ", "conduction_bottom_at": "zone-boundary point k = (0, 0, 1)", "valence_spin_splitting_meV": 0, "valence_spin_splitting_coefficient_α_eV_Å": 0, "conduction_spin_splitting_meV": 0, "conduction_spin_splitting_coefficient_α_eV_Å": 0}, "structure": {"cell": {"a": 4.544, "b": 7.583, "c": 15.747}, "sites": [["Rb", "2a", 0, 0, 0], ["Ba", "4j", 0.5, 0, 0.3143], ["Cl", "2d", 0.5, 0, 0.5], ["Cl", "8l", 0, 0.2691, 0.3497]], "relaxed_in": "r²SCAN+rVV10", "starting_structure": "a guess, made by putting other elements into a known structure and scaling its cell"}, "ground_state": {"method": "r²SCAN+rVV10", "program": "dft", "energy_above_hull_meV_per_atom": 93, "magnetic_order": "none"}, "notes_on_the_results": {"notes": ["Without the coupling, the valence edge at Γ has three levels within 286 meV. With it, the second pair of levels there lies 232 meV lower than the first, and the third 313 meV lower. The closest fit to one threefold level has a split-off energy of 95 meV. That doesn't count as a value, since unrelated levels can fit an energy so far under their spread by chance.", "Without the coupling, the conduction edge isn't a threefold level that lies clear of the other bands, so it gets no split-off energy."]}, "run_times": {"this_property": ["r²SCAN single point, 2 runs (8 atoms): 7 s (45 k-points) and 11 s (135 k-points) on 4 vCPUs (Intel Xeon).", "r²SCAN single point with band energies, 2 runs (8 atoms, 45 k-points): 7 s (bands at 9 k-points) and 13 s (bands at 42 k-points) on 4 vCPUs (Intel Xeon).", "r²SCAN+SOC single point with band energies (8 atoms, 45 k-points, with a search for the band edges over many further k-points): 7 s on 16 vCPUs (Intel Xeon).", "Together these used 4.4 vCPU-minutes."]}}